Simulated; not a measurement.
{"formula": "VO2", "space_group": "Pbca", "property": "magnetic ordering temperature, exchange couplings and magnons", "method": {"name": "r²SCAN+U (U = 1 eV on V) fit to collinear orders' energies, with a classical Monte Carlo", "program": "The DFT code and UppASD 6.0.2", "known_error": "On oxides and fluorides with a U it was mostly too low, and came within a quarter of the measured ordering temperature for 7 of 9 in our first test but only 1 of 11 in a second, where it gave 0.1 to 2 times the measured one, and it was far too high for a ferromagnetic iodide."}, "notes": ["The couplings are from the energies of collinear orders, with the relaxed crystal held. 23 runs were made, in cells of up to 48 atoms. The k-meshes have 45 to 72 points.", "The Curie–Weiss temperature is much rougher than an ordering temperature, and can have the wrong sign where couplings compete.", "A coupling's neighbours are the number of such pairs that an atom of its first site has, on average.", "With the same couplings, quantum spins S would have mean-field and Curie–Weiss temperatures (S + 1)/S times as large as these classical ones.", "With a U the couplings and magnons may still be too strong. Classical spins order too low, which can hide that in the temperature.", "The remaining notes are on the crystal's structure and ground state.", "A real form can lie above another if it is made at high pressure or temperature. DFT can also misrank two forms, as r²SCAN puts rutile above anatase, and hcp Co above bcc.", "r²SCAN+U can choose the wrong magnetic order, or give one to a crystal that really has none.", "A U can give moments to a compound with one d electron that really has none, as it does the metal SrVO₃, and VO₂, whose ions really pair."], "values": {"curie_temperature_K": 169, "mean_field_temperature_K": 215, "curie_weiss_temperature_K": 215, "model_keeps_the_order": true, "magnon_bandwidth_meV": 168, "spin_wave_stiffness_meV_Å2": 245, "exchange_stiffness_pJ_per_m": 3.2, "mean_spins_with_what_they_induce_μB": {"V": 1.0}, "chief_couplings": [{"pair": "V–V", "distance_Å": 2.94, "neighbours": 1, "J_meV": 10.9}, {"pair": "V–V", "distance_Å": 3.06, "neighbours": 2, "J_meV": 3.5}, {"pair": "V–V", "distance_Å": 3.45, "neighbours": 2, "J_meV": 4.0}, {"pair": "V–V", "distance_Å": 3.51, "neighbours": 2, "J_meV": 6.4}, {"pair": "V–V", "distance_Å": 3.69, "neighbours": 2, "J_meV": 4.9}, {"pair": "V–V", "distance_Å": 4.41, "neighbours": 1, "J_meV": 0.6}, {"pair": "V–V", "distance_Å": 4.44, "neighbours": 2, "J_meV": 0.31}, {"pair": "V–V", "distance_Å": 4.65, "neighbours": 2, "J_meV": 1.0}, {"pair": "V–V", "distance_Å": 5.06, "neighbours": 2, "J_meV": -0.6}, {"pair": "V–V", "distance_Å": 5.32, "neighbours": 2, "J_meV": 0.49}, {"pair": "V–V", "distance_Å": 6.0, "neighbours": 2, "J_meV": 0.9}, {"pair": "V–V", "distance_Å": 6.03, "neighbours": 2, "J_meV": 1.1}]}, "measured": ["Measured on V2O4 (rutile, P42/mnm): Curie-Weiss temperature -720 K (magnetic susceptibility).", "Measured on VO2 (P42/mnm): Curie-Weiss temperature -629 K (fit above the metal-insulator transition).", "Measured on VO2 (phase not stated): Curie-Weiss temperature -629 K (metallic phase above 340 K, magnetic susceptibility)."], "structure": {"cell": {"a": 5.109, "b": 9.061, "c": 5.32}, "sites": [["V", "8c", 0.1469, 0.129, 0.0916], ["O", "8c", 0.0299, 0.7267, 0.1196], ["O", "8c", 0.1925, 0.5071, 0.3641]], "relaxed_in": "r²SCAN+U (U = 1 eV on V)", "starting_structure": "a calculated one from the Materials Project"}, "ground_state": {"method": "r²SCAN+U", "program": "dft", "energy_above_hull_meV_per_atom": 6, "magnetic_order": "ferromagnetic"}, "notes_on_the_results": {"notes": ["They are fitted to E = −Σ J e·e over pairs of unit vectors, so a positive J favours parallel spins. There are 16 couplings, out to 6.0 Å, which take in those of longer bonds. Of the couplings, 4 are too small to tell from none, and taken as none. The fit misses the energies by 0.35 meV per spin, where those energies span 42 meV per spin.", "All of one atom's couplings add up to: V +55.6 meV.", "In the model this order is stable against every small turn, so no spiral, canting or other order lies lower.", "The magnons are from linear spin-wave theory without anisotropy. Their stiffness is the geometric mean of three principal values that run from 210 to 320 meV Å².", "The remaining notes are on the crystal's structure and ground state.", "The crystal lies 6 meV per atom above another structure of this formula, one from our own calculations in space group P2_1/c.", "The gap depends on the magnetic order: on the k-points of the final runs in r²SCAN+U, an order with opposed spins at +15.6 meV per V has a gap about 0.6 eV wider than the given order's."]}, "run_times": {"this_property": ["r²SCAN+U single point, 5 runs (24 atoms, 72 k-points, spin-polarised): 27 to 54 s each on 4 vCPUs (AMD EPYC), summing to 3.8 min.", "r²SCAN+U single point, 18 runs (spin-polarised): from 11 s (24 atoms, 72 k-points) to 41 s (48 atoms, 54 k-points) on 16 vCPUs (AMD EPYC), summing to 7.1 min.", "UppASD, classical Heisenberg Monte Carlo temperature scan with the model's ground state and spin waves (8 spins and 88 couplings per cell, supercells of some thousands of spins): 24 s on 16 vCPUs (AMD EPYC).", "Together these used 2.2 vCPU-hours."]}}